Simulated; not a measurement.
{"formula": "Y2CoMnO6", "space_group": "P2_1/c", "property": "dielectric response", "method": {"name": "r²SCAN+U (U = 2.3 eV on Co and 1.7 eV on Mn) finite displacements for the vibrations and the Born charges, by forces and Berry phases, and HSE06 perturbation theory for the electronic permittivity, at 0 K, in its magnetic order", "program": "dft", "known_error": "In our tests of this method on magnetic insulators in which HSE06 gave a value, most of them with a U, the electronic permittivity was typically 5% from the measured one (12 crystals, whose mean errors reached 10%), and the static one typically 7% (15, many measured at room temperature, whose mean errors reached 21%)."}, "notes": ["Perturbation theory here doesn't take r²SCAN with spin, so the electronic permittivity is HSE06's, on the same structure.", "The indices and the reflectance, at normal incidence, hold well below the gap and above the vibrations, and the polarisability is by Clausius and Mossotti's relation. A single permittivity is a mean over directions, and the single index and the reflectance follow from the mean electronic permittivity. The principal indices are listed lowest first, and the birefringence is their spread.", "Tensors have x along a and y in the plane of a and b, and a Born tensor is that of the atom at its site's listed position, with a row for each direction of the field. An element's sites are numbered in the structure's order.", "The listed frequencies are harmonic, at Γ and transverse, with each degenerate set given once. Stability away from Γ wasn't calculated.", "The remaining notes are on the crystal's structure and ground state.", "In our tests on oxides, the gap in r²SCAN with a U missed measured ones by 0.5 eV on average, and was about as often too wide as too narrow.", "r²SCAN+U can choose the wrong magnetic order, or give one to a crystal that really has none."], "values": {"static_permittivity": 17.5, "electronic_permittivity": 5.41, "ionic_permittivity": 12.1, "refractive_index": 2.33, "principal_refractive_indices": [2.296, 2.323, 2.357], "birefringence": 0.061, "reflectance_below_the_gap": 0.159, "electronic_polarisability_Å3_per_formula_unit": 15.6, "static_permittivity_tensor": [[17.8, 0, -0.1], [0, 16.8, 0], [-0.1, 0, 17.7]], "electronic_permittivity_tensor": [[5.37, 0, 0.05], [0, 5.56, 0], [0.05, 0, 5.3]], "born_charges_e": [{"site": "Y", "mean": 3.92, "tensor": [[4.03, 0.2, 0.22], [0.26, 4.02, 0.07], [-0.14, 0.39, 3.71]]}, {"site": "Co", "mean": 2.46, "tensor": [[2.28, 0.15, -0.03], [-0.02, 2.65, -0.07], [0.2, -0.04, 2.45]]}, {"site": "Mn", "mean": 3.97, "tensor": [[3.9, 0.43, 0.48], [-0.15, 4.06, -0.12], [-0.38, -0.14, 3.95]]}, {"site": "O1", "mean": -2.37, "tensor": [[-2.81, 0.45, -0.26], [0.69, -2.37, 0.21], [-0.15, -0.08, -1.94]]}, {"site": "O2", "mean": -2.39, "tensor": [[-2.13, -0.73, -0.47], [-0.44, -3.15, -0.63], [-0.23, -0.38, -1.9]]}, {"site": "O3", "mean": -2.37, "tensor": [[-2.18, 0.28, 0.28], [0.36, -1.86, 0.23], [0.62, 0.28, -3.07]]}], "infrared_active_frequencies_cm-1": [105, 145, 160, 175, 177, 188, 198, 199, 227, 264, 266, 273, 278, 295, 296, 319, 352, 360, 380, 401, 415, 425, 433, 452, 478, 498, 521, 523, 538, 552, 557, 569, 589], "permittivity_that_each_adds": [0.0, 0.09, 0.01, 0.41, 0.0, 1.54, 1.45, 0.0, 0.3, 0.72, 1.23, 0.25, 0.95, 0.09, 0.84, 0.0, 0.0, 0.01, 0.08, 0.15, 0.07, 0.58, 0.87, 0.89, 0.41, 0.15, 0.01, 0.05, 0.22, 0.02, 0.31, 0.34, 0.01], "other_optical_frequencies_cm-1": [138, 145, 169, 178, 182, 216, 264, 273, 300, 304, 332, 346, 413, 415, 446, 463, 474, 499, 505, 511, 544, 589, 623, 626], "highest_polar_longitudinal_frequency_cm-1": 686}, "measured": ["Measured: highest zone-centre phonon 634 cm⁻¹ (polycrystal, 10 K, Raman).", "Measured: static permittivity 16 (polycrystal, infrared reflectivity).", "Measured: static permittivity 13 (polycrystal, 5 K, impedance analyser)."], "structure": {"cell": {"a": 5.243, "b": 5.578, "c": 9.137, "beta": 124.7}, "sites": [["Y", "4e", 0.2294, 0.0718, 0.749], ["Co", "2a", 0, 0, 0], ["Mn", "2d", 0.5, 0, 0.5], ["O", "4e", 0.1517, 0.186, 0.4481], ["O", "4e", 0.2616, 0.7095, 0.4417], ["O", "4e", 0.3679, 0.0377, 0.2592]], "relaxed_in": "r²SCAN+U (U = 2.3 eV on Co and 1.7 eV on Mn)", "starting_structure": "a calculated one from the Materials Project"}, "ground_state": {"method": "r²SCAN+U", "program": "dft", "energy_above_hull_meV_per_atom": 0, "magnetic_order": "ferromagnetic"}, "notes_on_the_results": {"notes": ["Of the 12.1 that the ions add to the mean permittivity, 1.54 comes from the vibration at 188 cm⁻¹ (kinetic energy 50% Y, 23% Co and 19% O), 1.45 from that at 198 cm⁻¹ (48% Y, 28% Co and 18% O) and 1.23 from that at 266 cm⁻¹ (56% Co and 33% O). The lowest vibration that adds 0.1 or more is at 175 cm⁻¹ (31% O, 30% Co and 29% Mn), and adds 0.41. The polar vibrations' mean frequency, weighted by what each adds and taken over inverse squares, is 263 cm⁻¹.", "The lowest optical vibration's kinetic energy is 70% Y and 17% O, and the highest one's 100% O.", "The structure's symmetry forbids piezoelectricity.", "For comparison, the crystal was relaxed again and calculated wholly in PBEsol, with a U of 3.32 eV on Co and 3.9 eV on Mn. Its volume there is 1.4% smaller. That gives a mean electronic permittivity of 7.54 and a static one of 19.5, with the lowest vibration at 102 cm⁻¹. That relaxation, and any run in PBEsol with phonons or Berry phases, count in this record's times, but not in its values."]}, "run_times": {"this_property": ["r²SCAN+U finite-difference Γ-point phonons with their ground state (20 atoms, 72 k-points, spin-polarised): 28 min on 16 vCPUs (AMD EPYC).", "r²SCAN+U single point with Berry-phase polarisation, 31 runs (20 atoms, 144 k-points, spin-polarised): 87 s to 3.4 min each on 16 vCPUs (AMD EPYC), summing to 82 min.", "HSE06 single point (20 atoms, 24 k-points, spin-polarised): 2.9 min on 16 vCPUs (AMD EPYC).", "HSE06 DFPT permittivity and Born charges with their ground state (20 atoms, 24 k-points, 192-point k-mesh for the field's response in a reduced basis, 18-point k-mesh for the exact exchange in that response, spin-polarised): 78 min on 32 vCPUs (AMD EPYC).", "PBEsol+U single point, 4 runs (20 atoms, spin-polarised): from 11 s (24 k-points, light settings) to 24 s (48 k-points) on 4 vCPUs (AMD EPYC), summing to 64 s.", "PBEsol+U single point (20 atoms, 200 k-points, spin-polarised): 19 s on 16 vCPUs (AMD EPYC).", "PBEsol+U search for the lowest filling of the orbitals, 2 runs (20 atoms, 12 k-points, spin-polarised, light settings): 15 to 93 s each on 4 vCPUs (AMD EPYC).", "PBEsol+U relaxation (20 atoms, 48 k-points, spin-polarised, 6 steps): 16 s on 16 vCPUs (AMD EPYC).", "PBEsol+U single point with band energies, 4 runs (20 atoms, 200 k-points, spin-polarised): from 18 s (bands at 17 k-points) to 30 s (bands at 95 k-points) on 16 vCPUs (AMD EPYC), summing to 99 s.", "PBEsol+U DFPT Γ-point phonons, permittivity and Born charges with their ground state (20 atoms, 96 k-points, 800-point k-mesh for the field's response in a reduced basis, spin-polarised): 18 min on 32 vCPUs (AMD EPYC).", "Together these used 82 vCPU-hours."]}}